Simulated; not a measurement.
{"formula": "Zr2IrGa", "space_group": "P2_1/m", "property": "optical response and colour of a metal", "method": {"name": "r²SCAN", "program": "dft", "known_error": "In our tests on 21 metals, its reflectance near 633 nm missed the measured one by 4 percentage points in the median, but by 19 to 28 in copper, TiN and AuAl₂, and in an earlier test by 38 in VN."}, "notes": ["The spectrum is that of independent particles, without local fields or spin–orbit coupling. The free electrons' damping isn't calculated, but taken as 0.1 eV. The transitions between bands are smeared by 0.1 eV, and their lifetimes, which would smooth peaks and dips, are left out.", "A reflectance is a flat surface's at normal incidence, and the colour is that of its mirror reflection in daylight. They and ε are means over polarisations. The film is free-standing and has that mean ε, and the sunlight is AM1.5G. The sphere is far smaller than the wavelength, and a value for a range is a mean over photon energy.", "The lowest plasmon is taken as the first energy at which ε₁ rises through zero with an ε₂ under 2, or under 5 if that zero is sharp. The strongest peak of energy loss can lie far higher. Over 8 eV ε₁ often grazes zero, so the plasmon can be many eV wide, and another zero could have counted. Its energy hasn't been tested against measurement."], "values": {"unscreened_plasma_energy_of_free_electrons_eV": 2.75, "least_unscreened_plasma_energy_over_polarisations_eV": 2.17, "polarisation_of_plasmon_and_onset": "in the direction in which the crystal conducts best", "lowest_plasmon_eV": 15.7, "interband_onset_eV": null, "reflectance_percent": {"450 nm": 47, "550 nm": 50, "633 nm": 53, "650 nm": 53}, "permittivity_at_633_nm": {"ε1": 3.1, "ε2": 22}, "interband_ε2": {"0.5 eV": 61, "0.75 eV": 37, "1 eV": 31, "1.25 eV": 29, "1.5 eV": 24, "2 eV": 21, "3 eV": 15, "5 eV": 11}, "colour_CIELAB": {"L*": 76, "a*": 1, "b*": 4, "C*": 4}, "sunlight_absorbed_by_an_opaque_piece_percent": 46, "daylight_through_a_10_nm_film_percent": 24, "width_of_hyperbolic_range_eV": 0.0, "absorption_of_a_small_sphere_in_water_um2_per_um3": {"400 to 700 nm": 13, "700 to 1350 nm": 4.9}, "mean_interband_ε2_from_800_to_2500_nm": 34}, "structure": {"cell": {"a": 5.501, "b": 4.197, "c": 7.067, "beta": 110.38}, "sites": [["Zr", "2e", 0.2012, 0.25, 0.4376], ["Zr", "2e", 0.2316, 0.25, 0.9155], ["Ir", "2e", 0.6539, 0.25, 0.2918], ["Ga", "2e", 0.6798, 0.25, 0.7879]], "relaxed_in": "r²SCAN", "starting_structure": "a calculated one from the Alexandria database"}, "ground_state": {"method": "r²SCAN", "program": "dft", "energy_above_hull_meV_per_atom": 9, "magnetic_order": "none"}, "notes_on_the_results": {"notes": ["The DFT code found the electrons' ground state again for the spectrum, with its own PAW datasets, at the structure that an earlier build had relaxed. The spectrum's ε₁ includes, at each photon energy, the part from the empty bands above those that are summed, and from the atoms' cores where their datasets allow that.", "The free electrons' plasma energy is 2.75 eV (3.3 along c, 2.7 along b and 2.2 perpendicular to the bc plane). The plasmon is given for light polarised in the direction in which the crystal conducts best. That polarisation's ε₁ first rises through zero at 0.85 eV, but with an ε₂ of 40 that is too damped to count as a plasmon. The lowest zero that is sharp, or has little loss, is the plasmon at 15.70 eV.", "For light polarised in the direction in which the crystal conducts best, the ε₂ of the transitions between bands is already over 1 at 0.3 eV, the lowest energy that is looked at, so no onset is given. A clear window, in which it stays under 1 just above the plasmon, is looked for only where the plasmon lies under 5 eV.", "At 633 nm, by axis, ε is −0.94 + 24i at 9° from c, 3.7 + 17i nearly perpendicular to the bc plane and 6.6 + 25i along b. Depending on the polarisation, the reflectance runs from 48 to 57%, a contrast of 9 points.", "The absorption of a small sphere of it in water has no strong, clear peak between 0.5 and 5 eV, but rises to 44 μm² per μm³ by 5 eV. The sphere's plasmon needs ε₁ near −3.5 and a small ε₂.", "From 4.07 eV to 5.07 eV, ε₁ is negative for one polarisation and positive for another, and that is the widest of several such stretches. But to count as hyperbolic it has to be larger in size than ε₂ in both, and no such range is 0.05 eV wide. Within that stretch it comes nearest at 4.32 eV, where ε is −1.3 + 13i at 14° from c and 1.0 + 13i at 34° from a."]}, "run_times": {"this_property": ["r²SCAN single point with independent-particle optics (8 atoms, 384 k-points, 77 empty bands, k·p interpolation between 96 of the k-points): 48 s on 16 vCPUs (Intel Xeon)."]}}